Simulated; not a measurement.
{"formula": "ScCo4Ru", "space_group": "F-43m", "property": "Mössbauer parameters", "of": {"nucleus": "99Ru"}, "method": {"name": "r²SCAN", "program": "dft", "known_error": "In our tests its isomer shifts missed 11 measured ones by 0.06 mm/s on average, of a range of 1.9."}, "notes": ["The parameters are for atoms at rest. Velocities are for the γ ray of 89.4 keV.", "The hyperfine field rests on the calculated magnetic order, leaves out its orbital and dipolar parts, which can be as large, and isn't given as a value. In our tests on two oxides, with parallel spins, it was 0.9 and 2.9 times the measured one.", "The isomer shift is against Ru metal, from the density at the nucleus by a straight line that is fitted to the measured shifts of 11 sites. Four of those are complex ions, which we calculated in salts of our own choice.", "The remaining notes are on the crystal's structure and ground state.", "r²SCAN puts the magnetic metals Cr, Fe and Co too low in energy beside many of their compounds, so one that has been made can seem unstable, most of all where that element is among its competing phases.", "r²SCAN can give a metal moments that are too large, or that the real one lacks, and can choose the wrong order."], "caution": "The crystal's structure or ground state is in some doubt; see the notes after the results.", "values": {"sites": {"Ru": {"isomer_shift_mm_per_s": -0.2, "quadrupole_coupling_mm_per_s": 0, "contact_hyperfine_field_T": null}}}, "structure": {"cell": {"a": 6.745}, "sites": [["Sc", "4a", 0, 0, 0], ["Co", "16e", 0.6255, 0.6255, 0.6255], ["Ru", "4c", 0.25, 0.25, 0.25]], "relaxed_in": "r²SCAN", "starting_structure": "a calculated one from the Alexandria database"}, "ground_state": {"method": "r²SCAN", "program": "dft", "energy_above_hull_meV_per_atom": 42, "magnetic_order": "ferromagnetic"}, "notes_on_the_results": {"notes": ["At Ru the calculation gives a contact hyperfine field of −20.0 T, counted as positive along the crystal's net spin moment.", "By Löwdin's projections, Ru's d orbitals hold 7.44 electrons. These counts move charge from anions to cations, so they compare only between sites with like neighbours, and to about 0.03 electron.", "The remaining notes are on the crystal's structure and ground state.", "The ground state leaves out spin–orbit coupling, which is strong on Ru, and can change or remove the moments, and with them the order and any gap."]}, "run_times": {"this_property": ["r²SCAN single point with electric field gradients, 2 runs (6 atoms, spin-polarised): 60 s (13×13×13 k-mesh) and 80 s (17×17×17 k-mesh) on 4 vCPUs (AMD EPYC).", "r²SCAN single point (6 atoms, 11×11×11 k-mesh, spin-polarised): 40 s on 4 vCPUs (AMD EPYC).", "Together these used 12 vCPU-minutes."]}}